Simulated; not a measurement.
{"film": "amorphous In–Ga oxide (In:Ga = 1:1)", "defect": "an added O₂ molecule", "series": "O₂ molecules in amorphous In–Ga oxide (In:Ga = 1:1), from site to site", "method": "Plane-wave PAW DFT in our DFT code, at the one k-point (¼, ¼, ¼) and at the film's own fixed lattice. r²SCAN found the structures, with the middle of a smooth cutoff at 330 eV in the searches and then at 540 eV. HSE06, DD-PBE0 and HISS are single points at those structures, at 510 eV. DD-PBE0 has 1/ε∞ = 0.275 of exact exchange, by the film's calculated ε∞, and HISS is a double range-separated hybrid. An even number of electrons was relaxed without spin, and then tested for a lower magnetic state in r²SCAN, but not in the hybrids. \"HSE06, relaxed\" is no single point, but has each structure converged again in HSE06. At each charge DFT relaxed starting structures about the site. Where a first round of those gave a form of the wanted sort, with an even number of electrons, a learned potential proposed more. The lowest form of that sort was taken, which needn't be the lowest in the cell. Where hops were searched, it then settled, step by step, into any lower minimum that it reaches with its charge kept, either over less than 0.2 eV or, if that minimum is no hop away, by a way no higher than its lowest hop. The film wasn't annealed about it. The two added O stay bonded: as a molecule at 0, a superoxide at −1 and a peroxide at −2. Unlike other even forms, the molecule was relaxed with spin, as a triplet, and has to keep at least 1.4 of its spin of 2 on its own atoms. Two separate added O may lie lower, and so may the charge −4, as two oxide ions. The first starts lay within about 3.5 Å of the chosen O, and were followed wherever they relaxed to. No dispersion correction was added, which would lower a molecule's energy in the film. Its turning and rattling are treated as harmonic vibrations, which is crude in a wide void. A formation energy has the Fermi level at the same method's conduction edge, counts O from ½O₂ at rest, and has Kumagai and Oba's correction for a charge's images. A level (q/q′) is the Fermi level at which those charges' lowest forms tie. Unless they say otherwise, levels are counted from the same method's conduction edge in the perfect cell, with its atoms at rest, so a positive one is in the band. The valence edge is that cell's highest filled level, and a level under it means that the holes would rather be in the band. Two charges' forms may lie at different places, and what is calculated from both then includes the energy of that move. The edges are from a 2×2×2 mesh through Γ. Electrons that spread over more than a quarter of the atoms are the band's, and give no value. Atoms' charges and spins, lengths and harmonic wavenumbers are r²SCAN's, the last with all but the defect's own atoms held. A free energy adds the ideal gases, those atoms' modes and an O₂'s spin states, less the chosen O's three modes for each O of the film that those atoms include or replace, and no other change in the film's vibrations or edges. To see whether the glass itself had relaxed, each of r²SCAN's forms was undone and relaxed, which can miss a gain. A form one hop away wasn't, and may include one. It's the end of a hop that was recorded, and others may end lower. In, Ga and Zn count as bonded to O, F or N within 2.65, 2.35 and 2.5 Å, and to Cl within 0.35 more. Two anions are bonded within 2.1 Å, or 2.3 with Cl. A metal's count of O leaves out an added O₂. Its bond to O is broken or made if it passes that length by 0.15 Å on both sides. Coordinates are in Å from the middle of the defect's anions, or from the O that has most of a lone hole, as are a form's distances to the chosen site and to other forms. The film's change leaves out any atom that is added or taken out, with its bonds.", "film's_making": "The film is modelled by 8 cubic, periodic and stoichiometric cells of 180 atoms, with no surface and no hydrogen of their own. A learned potential cooled each from a melt, at 10 K/ps from 1,900 to 700 K, at no pressure. r²SCAN relaxed the cells to zero pressure, though a cube keeps a shear stress of about 1 GPa, and aged them: it put a vacancy (neutral, and +2) or a proton at each O, or a hydride beside each metal atom, relaxed, undid that and relaxed again, and kept any form that was over 0.04 eV lower with no O–O or metal–metal bond. A wider search can still find lower ones. A sputtered or ALD film isn't made so, and its structure may differ.", "known_errors": "At 30 sites of ten such defects in three compositions, r²SCAN's search was repeated with up to twice the starts and other random shakes. Of their 55 forms, 51 kept their energy within 0.05 eV. The other four differed by 0.3 to 0.5 eV (20 to 35% of r²SCAN's mean gap), two each way, so a search can miss a lower form. In cells four times as large, relaxed again in r²SCAN at the lower cutoff and with no new search, 55 formation energies moved by 0.13 eV, and 39 levels by 0.12 (root mean squares; both about 9% of that gap). Those of charged added O, of two holes and of two trapped electrons moved by up to 0.5. At the same structures, 16 r²SCAN levels differed in VASP by 0.04 eV, and 47 formation energies by 0.08 (root mean squares; 3 and 6% of that gap). From each method's conduction edge, 27 two-electron levels of added O, and of N, F or Cl in an O's place, lay on average 0.60 eV higher in r²SCAN than in the RPA with G₀W₀'s edge, and 0.42 higher in HSE06 (20 and 14% of G₀W₀'s gap). DD-PBE0's and HISS's differed from the RPA's by 2 and 4% of it (root mean squares).", "lab_check": "No energy or level of this defect in an amorphous film was compared with a measurement, so those and their trends with composition are unchecked. We found no sound measured energy of a peroxide of In, Ga or Zn. In crystals, the enthalpies of making Li₂O₂, SrO₂ and BaO₂ from their metals' oxides and O₂ were compared with measured ones, at 298 K and with r²SCAN's harmonic modes. HSE06's were too high by 0.29 eV for each added O (a root mean square; 49% of their size), which misses our bar of 0.2 eV, DD-PBE0's by 49%, HISS's by 41% and r²SCAN's by 27%. HSE06's changes between metals were off by 17% of the measured changes, within our bar of 50%. HSE06's gap of amorphous InGaZnO₄ is 21% under measured ones, and DD-PBE0's and HISS's are 8 to 9% over.", "cell": {"atoms": "In36 Ga36 O108", "side_Å": 13.14, "film's_density_g/cm³": 6.02}, "site": "cell 1, site 130, an O that was chosen beside its cell's widest void", "cell's_gap_eV": {"r²SCAN": 1.6, "HSE06": 2.63, "DD-PBE0": 3.58, "HISS": 3.61, "HSE06, relaxed": 2.66}, "calculated_static_permittivity_in_the_correction": 12.9, "charges": [{"charge": "0", "starting_structures": "28, of which 6 shared their charge with a band, or had another spin on the molecule", "it_is": "a triplet O₂ molecule", "bonds": ["O–O at 1.211 Å"], "its_anions": [{"atom": "O", "its_metals_(and_how_many_O_each_has)": "none", "Bader_charge_e": -0.05, "spin": 0.92}, {"atom": "O", "its_metals_(and_how_many_O_each_has)": "none", "Bader_charge_e": -0.11, "spin": 0.86}], "from_the_chosen_site_Å": 2.4, "film's_change": {"furthest_move": "O by 0.31 Å"}, "atoms_within_3.5_Å_xyz": "O 0.35 -0.49 0.06; O -0.35 0.49 -0.05; O -2.21 -1.39 0.55; O 1.24 -0.27 -2.41; O 1.24 1.80 1.63; Ga -0.46 2.01 2.10; O 1.60 -1.46 2.02; In 0.57 -2.31 -1.96; Ga 2.85 -0.74 0.89; Ga -2.61 -1.07 -1.25; In -0.53 0.59 -3.01; O -0.69 0.34 3.02; O -2.35 0.90 -1.86; O -1.29 -1.36 -2.54; O -0.05 3.09 -0.85; O 3.12 0.79 -0.14; O 0.08 -3.24 -0.19; In 1.84 2.72 -0.11; O -2.02 2.35 1.19; In -2.19 -0.99 2.52", "its_own_atoms'_wavenumbers_cm⁻¹": [1521, 230, 209, 173, 158, 99], "formation_energy_eV": {"r²SCAN": 0.75, "HSE06": 1.21, "DD-PBE0": 1.19, "HISS": 1.12, "HSE06, relaxed": 1.2}, "to_add_for_a_free_energy_eV": {"against": "0.2 bar of O₂", "100 °C": 0.65, "250 °C": 0.89}}, {"charge": "−1", "starting_structures": "14, of which 2 shared their charge with a band, or had another spin on the molecule", "it_is": "a superoxide ion", "bonds": ["O–O at 1.319 Å"], "its_anions": [{"atom": "O", "its_metals_(and_how_many_O_each_has)": "In at 2.38 Å (5 O), In at 2.39 Å (5 O)", "Bader_charge_e": -0.45, "spin": 0.4}, {"atom": "O", "its_metals_(and_how_many_O_each_has)": "Ga at 2.32 Å (4 O), In at 2.43 Å (5 O)", "Bader_charge_e": -0.35, "spin": 0.52}], "from_the_chosen_site_Å": 2.99, "film's_change": {"furthest_move": "O by 0.82 Å", "move_over_0.5_Å": "1 O"}, "its_own_atoms'_wavenumbers_cm⁻¹": [1179, 430, 276, 265, 210, 200], "highest_filled_Kohn–Sham_level,_where_it's_over_the_valence_edge_and_lies_at_the_defect,_from_the_conduction_edge_eV": {"r²SCAN": -0.95, "HSE06": -2.08, "DD-PBE0": -3.04, "HISS": -3.15, "HSE06, relaxed": -1.95}, "formation_energy_eV": {"r²SCAN": 0.25, "HSE06": 0.55, "DD-PBE0": 0.13, "HISS": 0.04, "HSE06, relaxed": 0.5}, "of_which_the_images'_correction_in_r²SCAN_eV": 0.1, "to_add_for_a_free_energy_eV": {"against": "0.2 bar of O₂", "100 °C": 0.72}}, {"charge": "−2", "starting_structures": "40, of which 2 went to another place or bonding", "it_is": "a peroxide ion", "bonds": ["O–O at 1.473 Å"], "its_anions": [{"atom": "O", "its_metals_(and_how_many_O_each_has)": "Ga at 2.00 Å (4 O), In at 2.32 Å (5 O)", "Bader_charge_e": -0.7}, {"atom": "O", "its_metals_(and_how_many_O_each_has)": "Ga at 2.10 Å (4 O), In at 2.31 Å (5 O), In at 2.53 Å (6 O)", "Bader_charge_e": -0.73}], "from_the_chosen_site_Å": 1.97, "film's_change": {"furthest_move": "O by 1.36 Å", "move_over_0.5_Å": "5 O", "bonds_broken": "5 In–O and 2 Ga–O", "bonds_made": "2 In–O and 1 Ga–O"}, "its_own_atoms'_wavenumbers_cm⁻¹": [876, 522, 396, 300, 279, 230], "highest_filled_Kohn–Sham_level,_where_it's_over_the_valence_edge_and_lies_at_the_defect,_from_the_conduction_edge_eV": {"r²SCAN": -0.84, "HSE06": -1.93, "DD-PBE0": -2.88, "HISS": -2.96, "HSE06, relaxed": -1.87}, "formation_energy_eV": {"r²SCAN": -0.19, "HSE06": -0.24, "DD-PBE0": -1.09, "HISS": -1.42, "HSE06, relaxed": -0.33}, "of_which_the_images'_correction_in_r²SCAN_eV": 0.38, "to_add_for_a_free_energy_eV": {"against": "0.2 bar of O₂", "100 °C": 0.76}}], "between_the_charges'_forms_in_r²SCAN_Å": {"0 and −1": 0.7, "0 and −2": 1.6, "−1 and −2": 2.1}, "levels_from_the_conduction_edge_eV": {"(0/−2)": {"r²SCAN": -0.47, "HSE06": -0.73, "DD-PBE0": -1.14, "HISS": -1.27, "HSE06, relaxed": -0.77}, "(0/−1)": {"r²SCAN": -0.5, "HSE06": -0.66, "DD-PBE0": -1.06, "HISS": -1.08, "HSE06, relaxed": -0.7}, "(−1/−2)": {"r²SCAN": -0.44, "HSE06": -0.79, "DD-PBE0": -1.23, "HISS": -1.45, "HSE06, relaxed": -0.83}}, "correlation_energy_U,_the_second_electron's_level_less_the_first's_eV": {"r²SCAN": 0.06, "HSE06": -0.13, "DD-PBE0": -0.17, "HISS": -0.37, "HSE06, relaxed": -0.12}, "stablest_of_these_charges_at_the_conduction_edge,_before_any_hop": {"r²SCAN": "−2", "HSE06": "−2", "DD-PBE0": "−2", "HISS": "−2", "HSE06, relaxed": "−2"}, "those_methods_agree_on_it": true, "note_on_the_runs": "A run of rough relaxations has up to four, with the time of all and the steps of the longest.", "run_times": ["rough r²SCAN relaxations of a search, in our DFT code, 7 runs (182 atoms): 1,166 to 2,841 s each on 8 vCPUs (AMD EPYC, Intel Xeon).", "rough r²SCAN relaxations of a search, in our DFT code, 29 runs (180 to 182 atoms): 89 to 1,891 s each on 4 vCPUs (AMD EPYC, Intel Xeon).", "relaxations with a learned potential, and not DFT, 2 runs (182 atoms): 9 to 10 s each on one shared H100.", "r²SCAN relaxation and single point, in our DFT code (182 atoms): 432 s on 16 vCPUs (AMD EPYC).", "single points in HSE06, DD-PBE0, HISS, with the search for lower states, in our DFT code, 3 runs (182 atoms): 42 to 287 s each on one H100.", "HSE06 relaxation and single point, in our DFT code, 3 runs (182 atoms): 56 to 62 s each on one H100.", "r²SCAN force constants by finite differences, in our DFT code, 4 runs (180 to 182 atoms): 190 to 3,610 s each on 8 vCPUs (AMD EPYC, Intel Xeon).", "r²SCAN relaxation and single point, in our DFT code, 3 runs (180 to 182 atoms): 230 to 420 s each on 8 vCPUs (AMD EPYC, Intel Xeon).", "the molecule O₂ in each method, in our DFT code (2 atoms): 256 s on 8 vCPUs (AMD EPYC).", "rough r²SCAN relaxations of a search, in our DFT code (180 atoms): 9 s on one H200.", "r²SCAN relaxation and single point, in our DFT code (180 atoms): 14 s on one H200.", "single points in HSE06, DD-PBE0, HISS, with the search for lower states, in our DFT code (180 atoms): 38 s on one H200.", "HSE06 relaxation and single point, in our DFT code (180 atoms): 20 s on one H200.", "single points in r²SCAN, HSE06, DD-PBE0, HISS, with the search for lower states, in our DFT code (180 atoms): 132 s on one H200.", "single points in HSE06, with the search for lower states, in our DFT code (180 atoms): 41 s on one H200."]}